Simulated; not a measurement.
{"material": "amorphous Ti₆₁Zr₃₉ oxide", "nominal_atomic_percent": {"O": 66.67, "Ti": 20.33, "Zr": 13.0}, "how_its_cells_were_made": "The learned potential PET-MAD-S 1.6 cooled 6 melts of about 100 atoms (starting temperature 3300 to 3900 K) at 73 to 85 K/ps, with its pressure corrected to DFT's, to 45% of their starting temperature, and then to 300 K in a few ps. VASP, in r²SCAN+rVV10 without spin, then relaxed each glass's atoms and volume at 0 K. Springs kept the hot anions from pairing. So fast a quench leaves more disorder than a real glass has, and the composition may really crystallise or unmix.", "cell": "Number 3 of 6. One cell's values scatter about the glass's.", "atoms_in_the_cell": {"O": 68, "Ti": 21, "Zr": 13}, "structure": {"method": "A learned potential's quench, last relaxed in r²SCAN+rVV10 by our DFT code.", "cubic_cell_side_angstrom": 10.552, "positions_angstrom": {"O": [[6.26, 6.56, 8.92], [4.17, 2.94, 0.08], [2.5, 8.81, 1.01], [5.19, 4.81, 1.11], [4.77, 7.74, 2.67], [1.08, 4.53, 4.07], [0.04, 9.7, 2.06], [8.65, 4.43, 3.29], [1.23, 7.3, 3.43], [9.82, 1.5, 5.42], [4.17, 6.77, 0.36], [9.8, 4.12, 6.1], [8.49, 4.77, 0.05], [3.04, 2.21, 8.27], [10.12, 3.5, 9.1], [3.15, 2.2, 4.46], [5.03, 3.61, 3.63], [7.37, 7.02, 0.9], [6.34, 8.2, 5.18], [2.01, 5.78, 0.87], [5.42, 0.89, 9.34], [2.99, 3.49, 2.14], [1.56, 9.43, 7.02], [7.84, 0.0, 9.58], [5.48, 9.07, 0.13], [3.93, 4.84, 8.78], [6.47, 5.13, 5.57], [6.35, 5.84, 3.21], [0.75, 2.07, 3.34], [2.53, 0.85, 1.83], [8.91, 1.6, 2.62], [8.5, 2.17, 0.01], [9.91, 6.36, 9.01], [6.95, 10.29, 6.78], [9.37, 10.38, 7.67], [0.65, 1.23, 8.42], [1.26, 4.88, 7.96], [3.24, 4.34, 5.83], [1.83, 3.69, 10.24], [9.54, 6.51, 5.06], [1.35, 6.71, 6.36], [5.06, 0.18, 4.09], [1.48, 2.64, 6.48], [10.27, 9.21, 5.01], [5.46, 1.16, 1.6], [2.6, 7.16, 8.76], [10.5, 3.91, 1.56], [3.58, 0.58, 6.44], [8.19, 2.18, 7.71], [4.48, 6.34, 6.69], [0.53, 1.44, 0.43], [8.37, 8.2, 9.66], [10.29, 9.78, 10.22], [8.77, 7.72, 3.05], [5.13, 3.0, 7.07], [1.89, 10.24, 4.15], [10.12, 6.72, 1.18], [6.9, 3.03, 2.25], [8.15, 10.33, 4.37], [3.67, 8.34, 5.14], [3.48, 5.86, 3.63], [8.05, 5.06, 7.95], [4.56, 9.05, 7.92], [7.2, 2.23, 4.89], [8.58, 7.78, 7.03], [2.49, 10.2, 9.57], [7.54, 10.04, 1.68], [6.33, 3.65, 9.2]], "Ti": [[8.11, 1.23, 6.19], [6.86, 4.19, 4.02], [8.72, 3.13, 1.66], [1.33, 10.25, 0.71], [5.76, 6.63, 1.55], [8.18, 3.46, 9.1], [5.0, 3.08, 1.8], [8.07, 9.3, 8.07], [9.61, 0.78, 9.5], [2.94, 4.19, 4.01], [6.33, 0.03, 0.22], [3.29, 0.63, 3.56], [1.4, 2.57, 1.64], [2.75, 6.0, 7.46], [1.25, 3.06, 8.49], [2.19, 0.25, 7.85], [3.49, 2.54, 6.35], [4.84, 2.48, 8.98], [3.52, 4.84, 0.01], [0.29, 3.08, 5.17], [7.93, 6.41, 9.6]], "Zr": [[5.0, 9.64, 6.1], [10.09, 6.0, 3.16], [5.09, 6.72, 4.68], [2.79, 7.19, 2.11], [0.2, 5.18, 10.4], [9.98, 5.91, 7.01], [8.98, 8.53, 1.13], [5.89, 5.07, 7.6], [10.25, 0.28, 3.74], [8.42, 8.28, 4.98], [1.58, 8.4, 5.24], [3.78, 8.53, 9.67], [6.91, 0.91, 3.16]]}}, "density": {"method": "The volume that VASP's r²SCAN+rVV10 gave after the learned potential's quench.", "known_error": "It was 4% from the measured density (root mean square) in 45 oxide glasses and dense films.", "g_per_cm3": 4.63}, "thermal_conductivity": {"method": "Calculated by the harmonic theory of Allen and Feldman, in r²SCAN+rVV10 without spin, by our plane-wave PAW DFT code. That relaxed the cell's atoms again at its volume, to 0.003 eV/Å, and found its force constants by perturbation theory, at 500 eV and Γ. They were interpolated to 4×4×4 wavevectors, with the long-ranged forces of the Born charges. A mode's diffusivity sums its couplings to the others by the heat flux, and we gave that sum's delta function a Gaussian's standard deviation of 1.2 meV, which is four spacings of the lower half of the modes. The modes have Bose–Einstein statistics, and the structure is frozen at every temperature. Anharmonicity, the long free paths of sound waves, any electrons' heat and a film's interfaces are left out.", "known_error": "It usually reads low, and it failed its check on films. For about 55 bulk oxide glasses at room temperature, it gave a median 0.8 of the measured value, and 0.65 to 1.1 for eight in ten. About a quarter of those were measured as diffusivities, which we multiplied by our own heat capacities. For 19 oxide and nitride films the median was 0.8 too, but that range was 0.5 to 1.6, and it predicted the changes between one laboratory's films no better than assuming none. In–Zn and In–Ga–Zn oxides read 0.45 to 0.75, and no oxide of Hf or Zr could be checked. Other temperatures are nearly unchecked, and the cold values can be much lower still, as Si₃N₄'s was at 100 K.", "at_300_k_w_per_m_k": 1.15, "along_x_y_and_z_at_300_k_w_per_m_k": [1.16, 1.12, 1.18], "by_temperature_w_per_m_k": {"100 K": 0.515, "150 K": 0.759, "200 K": 0.937, "250 K": 1.06, "300 K": 1.15, "400 K": 1.26, "500 K": 1.33, "600 K": 1.36}}, "dielectric_response": {"method": "Perturbation theory in r²SCAN+rVV10 by our DFT code, on a shifted 2×2×2 mesh, with the ions' part from the harmonic modes at Γ. One soft mode can dominate that part in a cell.", "known_error": "These weren't themselves checked against measurements. In 356 oxide cells both constants were a median 2% above those of a method in VASP, whose static constant erred by about 25% against measured oxides. That one was 1.6 to 1.8 times too high for five of nine films with much La or Zr, and only 0.4 to 0.6 of the four highest measured constants, those of Nb₂O₅, SrTa₂O₆, LaLuO₃ and a bismuth borate.", "electronic_dielectric_constant": 5.35, "static_dielectric_constant": 29.8, "mean_born_charges_e": {"O": -2.66, "Ti": 5.13, "Zr": 5.63}}, "run_times": ["r²SCAN+rVV10 relaxation, perturbation theory with a field and Allen–Feldman sums in our DFT code (102 atoms): 528 s on 16 vCPUs (AMD EPYC)."]}